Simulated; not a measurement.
{"formula": "SiO2", "space_group": "P3_221", "property": "point defect", "of": {"defect": "O vacancy"}, "method": {"name": "r²SCAN supercell at one k-point, searched from several starting structures in PBEsol, corrected for its size, and set against HSE06's band edges, with the energies of the states that are stable or nearly so from a larger supercell of 162 atoms", "program": "VASP 6.6.1, with our DFT code for the band edges and the permittivity, and pydefect 0.10.1 for the correction", "known_error": "Seven anion vacancies' levels were 0.6 eV from measured ones on average; formation energies were 0.5 eV off for Schottky and Frenkel pairs, nearly all in halides, and a like calculation of neutral oxygen vacancies was 0.8 eV off; those tests had no larger supercell."}, "notes": ["Charges from +2 to 0 were calculated, in a supercell of 72 atoms whose images lie 9.8 Å apart. There, at one mean-value k-point, away from Γ, VASP relaxed eight defect structures with PBEsol, and then, with r²SCAN, the best at each charge that the defect held. A relaxation stops, often at its first step in the second functional, once it is predicted to gain under 4 meV more in the first or 8 meV in the second, and that gain is counted. One that runs out of steps may have up to 50 meV left. The size correction (after Kumagai and Oba) uses a static permittivity of 4.4 to 4.6 by axis.", "The remaining notes are on the crystal's structure and ground state.", "The gap in r²SCAN is typically 20 to 30% too narrow, by our tests."], "caution": "Some of these results are doubtful; see the notes after them.", "values": {"host_band_gap_eV": 7.78, "stable_charges": [2, 0], "further_charges_may_be_stable": true, "transition_levels": [{"charges": "+2/0", "above_valence_band_eV": 2.42, "below_conduction_band_eV": 5.36}], "formation_energy_with_fermi_level_at_valence_band_top_eV": {"+2": -3.76, "+1": -0.67, "0": 1.08}, "formation_energy_with_fermi_level_in_mid_gap_eV": 1.08, "growth_for_these_energies": {"favours_the_defect": "most", "chemical_potentials_from_elements_at_0_K_eV": {"O": -4.53}, "in_equilibrium_with": ["elemental Si"]}, "opposite_growth": {"chemical_potentials_from_elements_at_0_K_eV": {"O": -1.1}, "in_equilibrium_with": ["O₂ gas at 1000 K and 1 bar"], "adds_to_formation_energy_eV": 3.43}}, "structure": {"cell": {"a": 4.923, "c": 5.418}, "sites": [["Si", "3a", 0.4693, 0, "2/3"], ["O", "6c", 0.1448, 0.7315, 0.5483]], "relaxed_in": "r²SCAN", "starting_structure": "a measured one from the Crystallography Open Database"}, "ground_state": {"method": "r²SCAN", "program": "our DFT code", "energy_above_hull_meV_per_atom": 0, "magnetic_order": "none"}, "notes_on_the_results": {"notes": ["Aligned by the mean electrostatic potential, HSE06's valence-band top lies 0.88 eV below r²SCAN's, and its conduction-band bottom 0.30 eV above r²SCAN's, whose gap is 6.60 eV with the supercell's settings. Unless it is said below, a deep level stays put while those edges move, so its depth changes by that edge's shift.", "With r²SCAN, VASP also relaxed the states that are stable or nearly so in a larger supercell, of 162 atoms whose images lie 13.8 Å apart, and corrected them likewise. That changed their energies by +0.12 eV at +2, +0.06 eV at +1 and −0.08 eV at 0. The results include those changes, while the structures and any other state's energy are the first cell's. Counting from the valence-band top, the first cell alone gave (+2/0) at 2.52 eV. A still larger cell might move (+2/0) by up to as much again, either way.", "The level (+2/0) takes more than one electron at once (negative U), and there the charge +1 lies 0.67 eV higher.", "At a charge of +2, one Si atom nearby moves 1.3 Å away from the site, and then has 4 O at 1.58 to 1.83 Å. At a charge of 0, its 2 nearest Si (at first 1.61 Å away) move about 0.3 Å inwards.", "No run was made at a negative charge, since the search stops where PBEsol shows no level of the defect's own for more electrons, so such a state isn't ruled out.", "O₂ is taken as no richer than at 1000 K and 1 bar, and all else is at 0 K. With the Fermi level less than 1.88 eV above the valence-band top its energy is below zero, so it would form until it had pushed the Fermi level back.", "Only the nearest neighbours are listed, so longer bonds may be left out. HSE06 often makes so wide a gap too narrow, by a few tenths of an eV or, in the widest, by over 2 eV, so levels may lie further from one edge or both than is given, and one just inside the true gap may be missed. The edges' error also passes into the formation energies of charged states, and of those with a shallow or localised carrier."]}, "run_times": {"this_property": ["Our DFT code, r²SCAN single point (9 atoms, 5×5×5 k-mesh): 3 s on 4 vCPUs (AMD EPYC).", "Our DFT code, HSE06 single point with band energies (9 atoms, 4×4×4 k-mesh, bands at 3 k-points): 11 s on 16 vCPUs (AMD EPYC).", "Our DFT code, r²SCAN single point with band energies (9 atoms, 180 k-points, bands at 4 k-points): 4 s on 4 vCPUs (AMD EPYC).", "Our DFT code, r²SCAN DFPT Γ-point phonons, permittivity and Born charges with their ground state (9 atoms, 5×5×5 k-mesh, 5×5×5 k-mesh for the density and further k-points of its own for the field's response): 11 s on 16 vCPUs (AMD EPYC).", "pydefect, finite-size charge corrections, 8 runs: 2 to 3 s each on 4 vCPUs, summing to 20 s.", "Its runs, timed or not, include those on the perfect crystal, and any on an element, but not those behind its hull of competing phases."]}}